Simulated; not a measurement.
{"formula": "Cr3AlB4", "space_group": "Pmmm", "property": "magnetic ground state among collinear orders", "method": {"name": "r²SCAN", "program": "dft", "known_error": "On metals of V to Ni other than oxides and halides in our tests, it told rightly whether a magnet has a net moment or is an antiferromagnet in 82 of 96, made strong magnets' net moments 14% too large on average, and gave moments to 13 of 22 that have no magnetic order."}, "notes": ["The moments are spins alone, and a site's is that within a sphere whose radius is about 0.4 of its atom's shortest bond.", "A label such as Cr1 counts that element's sites, in the structure's order.", "r²SCAN can give a metal moments that are too large, or that the real one lacks, and can choose the wrong order."], "caution": "Some of these results are doubtful; see the notes after them.", "structure": {"cell": {"a": 2.971, "b": 2.923, "c": 8.041}, "sites": [["Cr", "1a", 0, 0, 0], ["Cr", "2r", 0, 0.5, 0.2988], ["Al", "1d", 0.5, 0, 0.5], ["B", "2s", 0.5, 0, 0.2226], ["B", "2t", 0.5, 0.5, 0.1074]], "relaxed_in": "r²SCAN", "starting_structure": "a measured one from the Crystallography Open Database"}, "values": {"magnetic_order": "antiferromagnetic", "kind_of_order_is_decided_in_this_method": false, "net_moment_μB_per_formula_unit": 0.0, "site_moments_μB": {"Cr1": [1.53, -1.53], "Cr2": [0.76, -0.76]}, "list_of_orders": [{"order": "the ground state's order (spins opposed in half of the Cr1–Cr2 pairs at 2.81 Å, all of the Cr1–Cr1 pairs at 2.92 Å, none at 2.97 Å, all of the Cr2–Cr2 pairs at 3.24 Å and none at 4.81 Å)", "energy_meV_per_magnetic_atom": -1.2}, {"order": "parallel spins on Cr1 with Cr2 opposed", "energy_meV_per_magnetic_atom": 0}, {"order": "spins opposed in half of the Cr1–Cr2 pairs at 2.81 Å, all of the Cr1–Cr1 pairs at 2.92 Å, none at 2.97 Å, all of the Cr2–Cr2 pairs at 3.24 Å and all at 4.81 Å", "energy_meV_per_magnetic_atom": 4.3}, {"order": "spins opposed in all of the Cr1–Cr2 pairs at 2.81 Å, none of the Cr1–Cr1 pairs at 2.92 Å, none at 2.97 Å, all of the Cr2–Cr2 pairs at 3.24 Å and none at 4.81 Å (0.4 to 1.7 μB on Cr)", "energy_meV_per_magnetic_atom": 4.7}]}, "ground_state": {"method": "r²SCAN", "program": "dft", "energy_above_hull_meV_per_atom": 0}, "notes_on_the_results": {"notes": ["By their coarse meshes of k-points, the list's energies can be several meV off.", "The magnetic order is undecided, since the lowest states are too close to rank with confidence. One of them has a net moment of 0.7 μB per formula unit, and the values are for another. Spins are opposed in half of the Cr1–Cr2 pairs at 2.81 Å and in all of the Cr1–Cr1 pairs at 2.92 Å.", "This is the lowest state found from 30 collinear starts. The list's distances and energies, per Cr, are from rougher runs with fewer k-points, on one structure close to the final one. With the two compared states relaxed and with the full k-points, this state lies 0.9 meV per Cr below the state whose large Cr spins are parallel. The list leaves out further states, from +28 up.", "In its magnetic order, a distortion shifts atoms by up to 0.02 Å, which is averaged out in the structure that is given."]}}